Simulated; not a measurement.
{"material": "amorphous Ge₅₀Sb₁₀Sn₅Te₃₅", "nominal_atomic_percent": {"Ge": 50.0, "Sb": 10.0, "Sn": 5.0, "Te": 35.0}, "how_its_cells_were_made": "A learned potential (a NEP) cooled 6 melts of about 100 atoms (starting temperature 1200 K) at 0.7 K/ps, under 0.3 GPa, and another, PET-MAD, annealed them. VASP, in r²SCAN+rVV10 without spin, then relaxed each glass's atoms and volume at 0 K. The melts were cooled under a load, which was chosen to bring six trial glasses near their measured densities. So fast a quench leaves more disorder than a real glass has, and the composition may really crystallise or unmix.", "cell": "Number 5 of 6. One cell's values scatter about the glass's.", "atoms_in_the_cell": {"Ge": 50, "Sb": 10, "Sn": 5, "Te": 35}, "structure": {"method": "A learned potential's quench, last relaxed in r²SCAN+rVV10 by our DFT code.", "cubic_cell_side_angstrom": 14.28, "positions_angstrom": {"Ge": [[3.69, 5.13, 5.54], [0.83, 11.84, 10.56], [9.3, 9.29, 14.09], [10.02, 1.08, 0.16], [4.88, 1.62, 4.12], [3.39, 11.93, 10.93], [0.03, 1.84, 13.26], [9.88, 8.8, 3.02], [13.25, 13.34, 11.54], [5.29, 13.52, 11.67], [12.13, 11.4, 5.18], [13.95, 1.56, 7.36], [3.32, 10.88, 13.18], [4.82, 5.82, 11.43], [5.94, 8.71, 9.04], [6.3, 9.94, 5.36], [11.41, 9.48, 6.51], [6.29, 12.22, 7.81], [4.38, 2.69, 6.55], [8.82, 8.27, 11.93], [9.57, 9.92, 8.06], [0.43, 8.3, 4.87], [13.75, 8.92, 7.19], [2.55, 7.38, 6.72], [2.55, 8.86, 3.39], [8.29, 5.86, 12.17], [10.52, 6.1, 9.32], [8.99, 13.03, 10.62], [10.92, 3.74, 8.26], [4.61, 10.79, 9.02], [10.44, 5.81, 0.86], [2.13, 3.66, 10.43], [7.17, 11.86, 11.78], [10.25, 4.64, 12.93], [9.06, 2.05, 8.52], [11.34, 9.58, 1.19], [6.76, 9.42, 11.3], [7.61, 8.77, 7.14], [1.18, 10.49, 0.17], [8.69, 12.19, 8.33], [0.51, 10.93, 8.21], [12.66, 1.55, 11.48], [11.54, 2.25, 1.77], [12.1, 11.97, 1.5], [5.06, 12.18, 5.62], [10.79, 7.67, 4.98], [10.38, 2.2, 12.32], [8.55, 1.23, 10.87], [10.38, 12.91, 14.24], [13.73, 12.49, 6.64]], "Sb": [[7.46, 0.74, 0.73], [10.75, 8.72, 10.14], [9.78, 14.21, 6.94], [10.61, 12.96, 3.61], [7.97, 11.67, 0.07], [12.72, 7.28, 1.13], [12.95, 6.31, 3.97], [11.02, 11.85, 11.88], [3.32, 0.04, 7.19], [6.31, 1.7, 12.38]], "Sn": [[8.78, 1.57, 4.43], [3.9, 3.39, 0.94], [2.17, 8.2, 10.54], [5.44, 10.65, 1.64], [0.71, 3.17, 3.68]], "Te": [[2.19, 5.84, 12.25], [1.88, 7.99, 0.98], [1.55, 0.53, 9.27], [1.64, 3.6, 6.48], [10.31, 4.26, 2.98], [8.25, 7.34, 1.47], [7.96, 5.37, 9.68], [13.21, 3.2, 9.53], [7.44, 3.0, 6.64], [2.52, 2.07, 12.61], [8.66, 6.53, 6.08], [4.47, 6.61, 8.48], [12.21, 13.8, 8.35], [2.7, 5.23, 2.95], [11.75, 3.13, 5.94], [1.09, 13.91, 5.26], [4.37, 13.01, 0.06], [13.53, 3.66, 0.68], [2.82, 10.38, 7.08], [6.6, 2.97, 2.51], [4.76, 3.45, 9.94], [5.01, 8.81, 13.23], [14.27, 9.66, 12.02], [0.42, 6.84, 8.51], [8.31, 10.74, 3.78], [6.26, 5.16, 13.65], [14.15, 13.64, 14.05], [6.48, 13.78, 3.98], [2.9, 11.39, 2.92], [12.05, 5.92, 11.61], [4.98, 7.94, 4.18], [13.79, 10.38, 3.48], [12.76, 0.68, 3.47], [5.83, 0.2, 8.98], [2.72, 1.19, 2.55]]}}, "density": {"method": "The volume that VASP's r²SCAN+rVV10 gave after the learned potential's quench.", "known_error": "It was about 4% under the measured density in 32 chalcogenide glasses and films.", "g_per_cm3": 5.65}, "thermal_conductivity": {"method": "Calculated by the harmonic theory of Allen and Feldman, in r²SCAN+rVV10 without spin, by our plane-wave PAW DFT code. That relaxed the cell's atoms again at its volume, to 0.003 eV/Å, and found its force constants by perturbation theory, at 300 eV and Γ. They were interpolated to 4×4×4 wavevectors. The long-ranged forces of the Born charges are left out in this cell, where the filled and empty levels at that k-point, which may be a defect's, lie within 0.5 eV, and the levels there are smeared by 0.05 eV. A mode's diffusivity sums its couplings to the others by the heat flux, and we gave that sum's delta function a Gaussian's standard deviation of 0.35 meV, which is four spacings of the lower half of the modes. The modes have Bose–Einstein statistics, and the structure is frozen at every temperature. Anharmonicity, the long free paths of sound waves, any electrons' heat and a film's interfaces are left out.", "known_error": "It usually reads low, and it failed its check on changes. For about 35 chalcogenide glasses and films at room temperature, it gave a median of about 0.75 of the measured value, and 0.6 to 1.15 for eight in ten. Most bulk selenides read about 0.7, as did Ge₂Sb₂Te₅, the best-measured film, while one laboratory's films and two Te-rich glasses mostly read high. It followed the changes among bulk Ge–Ga–Se glasses, but among like tellurides it did worse than assuming none. Other temperatures are unchecked, and many such glasses soften or crystallise below 600 K.", "at_300_k_w_per_m_k": 0.184, "along_x_y_and_z_at_300_k_w_per_m_k": [0.188, 0.179, 0.185], "by_temperature_w_per_m_k": {"100 K": 0.168, "150 K": 0.177, "200 K": 0.181, "250 K": 0.183, "300 K": 0.184, "400 K": 0.185, "500 K": 0.186, "600 K": 0.186}}, "run_times": ["r²SCAN+rVV10 relaxation, perturbation theory and Allen–Feldman sums in our DFT code (100 atoms): 929 s on 16 vCPUs (AMD EPYC)."]}